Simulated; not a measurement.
{"formula": "AgBSe2", "space_group": "P-1", "property": "effective masses", "method": {"name": "r²SCAN+rVV10 without spin–orbit coupling or phonons, as the bare bands' conductivity masses, averaged over each edge's carriers at 300 K", "program": "The DFT code and BoltzTraP2 26.3.1", "known_error": "In our tests against HSE06 with spin–orbit coupling, r²SCAN's mean masses were 8% off for the electrons of 12 semiconductors and 13% off for the holes of nine, which were mostly too light."}, "notes": ["A carrier's mass is the harmonic mean over directions.", "The distance to the next band is the least at one k-point, among the states within 0.1 eV of the edge.", "Coordinates of k are in the reciprocal axes of the conventional cell.", "The remaining notes are on the crystal's structure and ground state.", "r²SCAN+rVV10 puts Cu's and Ag's filled d levels too high, so such a compound's gap is typically 0.6 to 1.1 eV too narrow, and can close."], "caution": "The crystal's structure or ground state is in some doubt; see the notes after the results.", "structure": {"cell": {"a": 5.354, "b": 5.692, "c": 6.169, "alpha": 93.74, "beta": 90.78, "gamma": 100.59}, "sites": [["Ag", "2i", 0.1284, 0.3733, 0.1389], ["B", "2i", 0.1253, 0.1866, 0.5978], ["Se", "2i", 0.2178, -0.0046, 0.3367], ["Se", "2i", 0.3028, 0.4732, 0.7438]], "relaxed_in": "r²SCAN+rVV10", "starting_structure": "a calculated one from the Alexandria database"}, "values": {"electron_mass_mₑ": 0.5, "electron_masses_by_direction_mₑ": {"at 3° from [111]": 0.26, "at 19° from [10−1]": 0.54, "at 13° from [01−1]": 3.5}, "electron_density_of_states_mass_mₑ": 1.1, "effective_density_of_conduction_states_at_300_K_per_cm3": 2.8e+19, "conduction_bottom_at": "near k = (0.04, −0.14, 0.12)", "distance_to_the_next_conduction_band_eV": 0.73, "hole_mass_mₑ": 0.97, "hole_masses_by_direction_mₑ": {"at 10° from [10−1]": 0.4, "at 20° from [111]": 2.6, "at 22° from [1−11]": 4.4}, "hole_density_of_states_mass_mₑ": 2.2, "effective_density_of_valence_states_at_300_K_per_cm3": 8.3e+19, "valence_top_at": "near k = (0.39, 0.06, 0.42)", "distance_to_the_next_valence_band_eV": 0.53}, "ground_state": {"method": "r²SCAN+rVV10", "program": "dft", "energy_above_hull_meV_per_atom": 126, "magnetic_order": "none"}, "notes_on_the_results": {"notes": ["The remaining notes are on the crystal's structure and ground state.", "Another structure of this formula, one built by analogy with a form of CuBSe₂, in space group I-42d, lies 81 meV per atom below the crystal."]}, "run_times": {"this_property": ["r²SCAN+rVV10 single point with band energies, 5 runs (8 atoms, 48 k-points): from 8 s (bands at 148 k-points) to 23 s (bands at 320 k-points) on 16 vCPUs, summing to 65 s.", "r²SCAN+rVV10 single point with band energies (8 atoms, 48 k-points, bands at 2 k-points): 10 s on 4 vCPUs (AMD EPYC).", "BoltzTraP2, band interpolation and Boltzmann transport (8 atoms, 3 bands, 660 irreducible k-points): 9 s on 4 vCPUs (Intel Xeon).", "Together these used 19 vCPU-minutes."]}}